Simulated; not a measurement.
{"formula": "BaMnMoO6", "space_group": "P312", "property": "band gap and magnetic moments under pressure", "method": {"name": "r²SCAN+U (U = 1.7 eV on Mn and 2.7 eV on Mo), from cells of slightly less and more volume with the shape and atoms relaxed, at 0 K", "program": "dft", "known_error": "In our tests of r²SCAN on nine mostly stiff crystals without moments, the gap's dE/d ln V was on average 1.0 eV from the measured one and its dE/dP 7 meV per GPa, though a soft crystal's error per GPa can be many times that, and those tests say nothing of a magnet's slopes."}, "notes": ["The remaining notes are on the crystal's structure and ground state.", "In our tests on oxides, the gap in r²SCAN with a U missed measured ones by 0.5 eV on average, and was about as often too wide as too narrow.", "r²SCAN+U can choose the wrong magnetic order, or give one to a crystal that really has none."], "caution": "The crystal's structure or ground state is in some doubt; see the notes after the results.", "structure": {"cell": {"a": 5.116, "c": 5.709}, "sites": [["Ba", "1a", 0, 0, 0], ["Mn", "1d", "1/3", "2/3", 0.5], ["Mo", "1f", "2/3", "1/3", 0.5], ["O", "6l", 0.002, 0.3957, 0.311]], "relaxed_in": "r²SCAN+U (U = 1.7 eV on Mn and 2.7 eV on Mo)", "starting_structure": "a calculated one from the Alexandria database"}, "values": {"gap_slope_with_pressure_meV_per_GPa": 11.2, "gap_slope_with_log_volume_eV": -1.05, "least_direct_gap_slope_with_log_volume_eV": -1.09, "log_moment_slope_with_log_volume": 0.31, "hydrostatic_bulk_modulus_GPa": 93.9}, "ground_state": {"method": "r²SCAN+U", "program": "dft", "energy_above_hull_meV_per_atom": 80, "band_gap_eV": 2.32, "magnetic_order": "ferromagnetic", "kind_of_order_is_decided_in_this_method": false}, "notes_on_the_results": {"notes": ["With 2% less and more volume (steps of 0.02 in ln V), and the shape and atoms relaxed, in the same magnetic order, the pressure changes by +1.96 and −1.79 GPa, which is a bulk modulus of 93.9 GPa. Each 1% of volume changes a by 0.19% and c by 0.62%.", "The r²SCAN+U gap changes by +20 meV when squeezed and by −22 meV when stretched, so dE/d ln V is −1.05 eV and dE/dP is 11.2 meV per GPa.", "The least direct gap changes by +21 meV when squeezed and by −23 meV when stretched, so its dE/d ln V is −1.09 eV and its dE/dP is 11.6 meV per GPa.", "The integral of the spin density's size, which is 0.39 μB per atom, changes by −0.60% when squeezed and by +0.63% when stretched, so d ln m/d ln V is 0.31. The net moment doesn't change.", "The remaining notes are on the crystal's structure and ground state.", "The magnetic order is undecided, since the lowest states are too close to rank with confidence.", "The gap depends on the order: in r²SCAN+U and on the same k-points, another state, with opposed spins and no net moment, has a gap that is 0.08 eV wider."]}, "run_times": {"this_property": ["r²SCAN+U relaxation in a fixed cell, 5 runs (9 atoms, 448 k-points, spin-polarised): from 11 s (2 steps) to 20 s (4 steps) on 16 vCPUs (AMD EPYC), summing to 78 s.", "r²SCAN+U single point with band energies, 3 runs (9 atoms, 448 k-points, bands at 43 k-points, spin-polarised): 15 to 16 s each on 16 vCPUs (AMD EPYC), summing to 47 s.", "Together these used 33 vCPU-minutes."]}}